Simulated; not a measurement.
{"formula": "Mn2Pt5Sn", "space_group": "Pbam", "property": "relaxed structure and formation energy", "method": {"name": "r²SCAN", "program": "our DFT code", "known_error": "On magnetic metals in our tests, it missed measured formation enthalpies by 0.08 eV per atom and volumes by 2% on average. Its competing phases and elements may have used any of our builds. Put on one zero, their energies agreed within 0.13 meV per atom in nine of ten, but about one magnetic run in fifty ended in another state."}, "notes": ["A learned potential took the relaxation's first steps, and DFT finished it. No distortion of lower symmetry was looked for, except any that an order of spins or orbitals brings, so the crystal may be unstable against one.", "The values with spin–orbit coupling rest on a further run, with no atom moved and the spins started along c. All the others leave it out. In our tests on six compounds, our DFT code and VASP differed by 0.01 eV per atom on average in the coupling's effect on the formation energy.", "The hull is built from a list of measured and predicted phases of these elements, in the same method. Most of those were relaxed by a learned potential and then loosely by DFT, which in a few left the potential's cell as it was.", "In our tests the cohesive energies of 22 transition metals missed by 0.4 eV per atom on average, and a compound carries its elements' errors in proportion.", "The states at the Fermi level are averaged over about 0.1 eV.", "A label such as Pt1 counts that element's sites, in the structure's order.", "The formation energy is relative to antiferromagnetic δ-Mn (lower in r²SCAN than its usual form), fcc Pt and grey Sn.", "Our list of phases has no other structure of this formula, so none was compared.", "r²SCAN puts grey tin, the reference for Sn, about 0.1 eV per atom too far below white tin, the metal (against the real difference in Mehl et al., arXiv:2010.07168). So a metal's formation energy can be about 0.1 eV too high for each Sn atom, as our fit to measured intermetallics also finds, with a wide scatter. That changes its energy above the hull only where elemental Sn is a competing phase.", "A non-collinear magnetic order, of which none was calculated, may be lower.", "r²SCAN can give a metal moments that are too large, or that the real one lacks, and can choose the wrong order."], "values": {"formation_energy_eV_per_atom": -0.592, "energy_above_hull_meV_per_atom": 9, "cohesive_energy_eV_per_atom": 5.36, "band_gap_eV": 0.0, "states_at_fermi_level_per_eV_per_atom": 0.16, "unenhanced_sommerfeld_coefficient_mJ_per_K2_per_mol_of_atoms": 0.39, "density_g_per_cm3": 15.94, "volume_Å3_per_atom": 15.67, "magnetic_order": "antiferromagnetic", "kind_of_order_is_decided_in_this_method": true, "net_moment_μB_per_formula_unit": 0.0, "formation_energy_with_spin_orbit_eV_per_atom": -0.557, "band_gap_with_spin_orbit_eV": 0.0, "states_at_fermi_level_with_spin_orbit_per_eV_per_atom": 0.18, "dimensions_of_bonding": 3, "is_polar": false, "nearest_neighbours_Å": {"Mn–Pt": 2.7, "Pt–Sn": 2.71}, "neighbours": {"Mn": "10 Pt at 2.70 to 2.91 Å and 2 Sn at 3.03 Å [cuboctahedron]", "Pt1": "4 Mn at 2.78 Å, 2 Sn at 2.80 Å and 6 Pt (2 at 2.81 and 4 at 2.87 Å) [cuboctahedron]", "Pt2": "4 Mn at 2.70 to 2.91 Å, 2 Sn at 2.71 Å and 6 Pt (2 at 2.85, 2 at 2.87 and 2 at 2.88 Å) [cuboctahedron]", "Pt3": "1 Sn at 2.74 Å, 4 Mn (2 at 2.75 and 2 at 2.77 Å) and 7 Pt at 2.80 to 2.88 Å [cuboctahedron]", "Sn": "8 Pt (4 at 2.71, 2 at 2.74 and 2 at 2.80 Å) and 4 Mn at 3.03 Å [cuboctahedron]"}, "shortest_distances_of_other_pairs_Å": {"Mn–Mn": 3.74}, "lowest_mixture_of_other_formulas": [{"formula": "Mn3Pt5", "space_group": "Cmmm", "share_of_atoms": 0.5, "formation_energy_eV_per_atom": -0.642, "structure_is_by_analogy": true}, {"formula": "MnPt3", "space_group": "Pm-3m", "share_of_atoms": 0.25, "formation_energy_eV_per_atom": -0.515, "structure_is_from": "the Materials Project"}, {"formula": "PtSn", "space_group": "P6_3/mmc", "share_of_atoms": 0.25, "formation_energy_eV_per_atom": -0.607, "structure_is_from": "the Materials Project"}], "energy_above_that_mixture_meV_per_atom": 9}, "structure": {"cell": {"a": 5.59, "b": 11.059, "c": 4.056}, "sites": [["Mn", "4g", 0.2041, 0.1375, 0], ["Pt", "2b", 0, 0, 0.5], ["Pt", "4g", 0.2231, 0.3821, 0], ["Pt", "4h", 0.0381, 0.7467, 0.5], ["Sn", "2d", 0, 0.5, 0.5]], "relaxed_in": "r²SCAN", "before_relaxation": {"source": "a calculated one from the Alexandria database", "space_group": "Pbam", "cell": {"a": 5.644, "b": 11.095, "c": 4.087}, "sites": [["Mn", "4g", 0.2042, 0.1379, 0], ["Pt", "2b", 0, 0, 0.5], ["Pt", "4g", 0.2255, 0.3825, 0], ["Pt", "4h", 0.039, 0.7468, 0.5], ["Sn", "2d", 0, 0.5, 0.5]]}}, "notes_on_the_results": {"notes": ["Its electrons could fill whole bands, but these overlap the next by at least 0.79 eV."]}, "run_times": {"relaxation_and_ground_state": ["The learned potential PET-OMat, first guess at the structure, which DFT may not use (16 atoms): 11 s on 4 vCPUs (AMD EPYC).", "Our DFT code, r²SCAN single point (16 atoms, 32 k-points, spin-polarised): 38 s on 4 vCPUs (Intel Xeon).", "Our DFT code, r²SCAN single point, 19 runs (spin-polarised): from 8 s (16 atoms, 168 k-points, light settings) to 76 s (32 atoms, 192 k-points) on 16 vCPUs, summing to 10 min.", "Our DFT code, r²SCAN relaxation, 2 runs (spin-polarised, 5 steps): 28 s (16 atoms, 168 k-points) and 3.5 min (32 atoms, 84 k-points) on 16 vCPUs (Intel Xeon).", "Our DFT code, r²SCAN single point with band energies (32 atoms, 192 k-points, bands at 139 k-points, spin-polarised): 2.8 min on 16 vCPUs (Intel Xeon).", "Our DFT code, r²SCAN single point with density of states (32 atoms, 48 k-points, 384-point k-mesh for the density of states, spin-polarised): 2.6 min on 16 vCPUs (Intel Xeon).", "Our DFT code, r²SCAN+SOC single point with density of states (32 atoms, 48 k-points, 384-point k-mesh for the density of states): 3.9 min on 16 vCPUs (AMD EPYC).", "Together these used 6.4 vCPU-hours."]}}